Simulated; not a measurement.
{"formula": "MgCdSe2", "space_group": "P-4m2", "property": "shifts of the vibrations at Γ with pressure", "method": {"name": "harmonic modes at Γ, from force constants by displacements in r²SCAN+rVV10, in cells with 2% less and more volume, with the shape and atoms relaxed", "program": "The DFT code, with our own scripts for the modes and their slopes", "known_error": "In our tests on 14 insulators without moments, half of 62 measured slopes, all under 10 cm⁻¹ per GPa, were met within 0.4, and nine in ten within 1.1."}, "notes": ["A Grüneisen parameter is −d ln ν/d ln V, and a slope is that times the frequency over the bulk modulus, both at zero pressure and 0 K.", "In our tests, two codes' Grüneisen parameters differed by up to 0.15 for lines above 170 cm⁻¹, and mostly by up to 0.4 for those from 90 to 150, and none under 90 was compared. For a line near 90 cm⁻¹ that pressure softens fast, they were −5.9 and −4.4.", "Polar modes are taken at their transverse frequencies.", "The remaining notes are on the crystal's structure and ground state.", "The gap in r²SCAN+rVV10 is typically 20 to 30% too narrow, by our tests."], "structure": {"cell": {"a": 4.263, "c": 5.982}, "sites": [["Mg", "1a", 0, 0, 0], ["Cd", "1c", 0.5, 0.5, 0.5], ["Se", "2g", 0, 0.5, 0.2389]], "relaxed_in": "r²SCAN+rVV10", "starting_structure": "a calculated one, made by putting other elements into a structure from the Materials Project or the Crystallography Open Database and relaxing it with the learned potential PET-OMat"}, "values": {"highest_mode_slope_cm-1_per_GPa": 6.7, "highest_mode_gruneisen_parameter": 1.22, "least_gruneisen_parameter_of_modes_from_50_cm-1": -2.5, "modes": [{"frequency_cm-1": 59, "symmetry": "E", "allowed_in": "Raman and infrared", "gruneisen_parameter": -2.5, "slope_cm-1_per_GPa": -2.8, "kinetic_energy_and_motion": "Se 54%, Cd 30%, Mg 16%"}, {"frequency_cm-1": 162, "symmetry": "B2", "allowed_in": "Raman and infrared", "gruneisen_parameter": 1.4, "slope_cm-1_per_GPa": 4.3, "kinetic_energy_and_motion": "Cd 61%, Se 38%; stretches Cd–Se"}, {"frequency_cm-1": 174, "symmetry": "A1", "allowed_in": "Raman", "gruneisen_parameter": 1.21, "slope_cm-1_per_GPa": 4.0, "kinetic_energy_and_motion": "Se 100%"}, {"frequency_cm-1": 175, "symmetry": "E", "allowed_in": "Raman and infrared", "gruneisen_parameter": 1.69, "slope_cm-1_per_GPa": 5.7, "kinetic_energy_and_motion": "Se 68%, Cd 32%; stretches Cd–Se"}, {"frequency_cm-1": 280, "symmetry": "E", "allowed_in": "Raman and infrared", "gruneisen_parameter": 1.88, "slope_cm-1_per_GPa": 10.1, "kinetic_energy_and_motion": "Mg 76%, Se 24%; stretches Mg–Se"}, {"frequency_cm-1": 287, "symmetry": "B2", "allowed_in": "Raman and infrared", "gruneisen_parameter": 1.22, "slope_cm-1_per_GPa": 6.7, "kinetic_energy_and_motion": "Mg 90%; stretches Mg–Se"}], "bulk_modulus_GPa": 52, "percent_change_of_axes_for_1_percent_of_volume": {"a": 0.32, "c": 0.37}}, "ground_state": {"method": "r²SCAN+rVV10", "program": "dft", "energy_above_hull_meV_per_atom": 14, "magnetic_order": "none"}, "notes_on_the_results": {"notes": ["A separate calculation of its harmonic spectrum, by frozen waves, found no imaginary mode at its own wavevectors."]}, "run_times": {"this_property": ["r²SCAN+rVV10 relaxation in a fixed cell, 5 runs (4 atoms, 360 k-points): from 9 s (2 steps) to 12 s (3 steps) on 4 vCPUs, summing to 49 s.", "r²SCAN+rVV10 finite-difference Γ-point phonons with their ground state, 2 runs (4 atoms, 150 k-points): 36 to 44 s each on 4 vCPUs (AMD EPYC).", "r²SCAN+rVV10 finite-difference Γ-point phonons with their ground state (4 atoms, 150 k-points): 20 s on 16 vCPUs (AMD EPYC).", "Together these used 14 vCPU-minutes."]}}